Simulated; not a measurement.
{"material": "amorphous H₃₂N₃₁B₂₂Si₁₅ at 2.492 g/cm³", "nominal_atomic_percent": {"B": 22.0, "H": 32.0, "N": 31.0, "Si": 15.0}, "how_its_cells_were_made": "Learned potentials (NEPs) cooled 6 melts of about 130 atoms (starting temperature 3600 to 3900 K) at 7.8 to 33 K/ps, at the stated density. Of several coolings of each, the amorphous one of lowest energy was annealed by the learned potential PET-MAD. The amorphous ones were 6 from the NEP fitted to PBEsol. VASP, in r²SCAN+rVV10 without spin, then relaxed each glass's atoms at 0 K. Springs hindered gas molecules from forming while it was hot. The density is an input. So fast a quench leaves far more dangling bonds than a real film has, and the composition may really crystallise or unmix.", "cell": "Number 3 of 6. One cell's values scatter about the glass's.", "atoms_in_the_cell": {"B": 29, "H": 42, "N": 41, "Si": 20}, "structure": {"method": "A learned potential's quench, last relaxed in r²SCAN+rVV10 by our DFT code.", "cubic_cell_side_angstrom": 9.98, "positions_angstrom": {"B": [[2.94, 7.08, 3.32], [2.31, 0.37, 6.6], [3.86, 2.39, 2.83], [7.96, 5.8, 4.15], [6.36, 9.16, 5.78], [8.27, 2.51, 1.65], [1.88, 6.7, 7.68], [6.79, 0.81, 9.69], [5.19, 8.1, 0.62], [0.5, 6.47, 4.01], [8.37, 8.41, 7.07], [3.5, 6.74, 0.4], [1.92, 1.81, 4.53], [4.44, 2.57, 4.69], [6.81, 2.99, 8.36], [1.12, 4.61, 6.8], [5.46, 3.67, 6.27], [3.59, 5.43, 6.57], [7.0, 0.36, 7.92], [1.07, 6.85, 1.24], [6.18, 0.84, 3.64], [4.77, 1.02, 6.75], [0.32, 2.15, 6.0], [7.02, 3.27, 3.76], [8.5, 8.25, 4.37], [3.35, 2.61, 0.89], [9.02, 1.87, 8.19], [2.91, 2.84, 6.77], [9.21, 4.99, 1.34]], "H": [[4.41, 4.95, 1.55], [3.1, 7.64, 9.74], [6.31, 9.75, 8.81], [1.04, 7.75, 0.43], [4.6, 1.01, 7.94], [6.19, 6.41, 8.66], [2.66, 9.39, 1.36], [0.31, 2.51, 9.92], [3.19, 1.79, 1.92], [7.36, 0.08, 0.44], [1.27, 1.84, 2.09], [4.53, 3.27, 2.51], [9.75, 1.08, 8.7], [0.83, 9.41, 1.85], [4.65, 0.53, 1.64], [1.47, 0.83, 9.56], [0.39, 7.17, 2.17], [3.73, 8.75, 8.31], [0.82, 7.03, 6.92], [7.66, 8.39, 3.49], [8.74, 8.32, 1.71], [7.82, 7.7, 7.87], [6.52, 0.64, 2.52], [1.9, 7.48, 8.57], [9.37, 9.71, 9.89], [5.76, 1.28, 0.07], [8.07, 9.61, 7.77], [2.15, 0.36, 2.9], [4.65, 6.95, 0.89], [9.29, 3.02, 8.46], [2.42, 0.42, 7.81], [7.39, 5.8, 6.64], [8.25, 2.6, 0.47], [2.53, 5.54, 1.81], [0.7, 9.11, 8.69], [0.37, 5.32, 6.2], [5.67, 7.98, 9.52], [9.64, 7.17, 8.7], [4.47, 2.86, 0.55], [7.89, 7.66, 9.66], [0.5, 3.5, 6.77], [8.72, 4.99, 8.51]], "N": [[7.38, 1.77, 4.36], [3.85, 5.48, 9.47], [1.86, 1.79, 6.08], [1.58, 7.45, 4.03], [6.35, 0.52, 6.58], [4.7, 1.41, 3.75], [2.37, 3.8, 0.91], [1.39, 5.26, 8.17], [8.1, 4.36, 4.21], [5.53, 8.03, 6.46], [2.54, 4.33, 6.19], [6.3, 3.94, 9.36], [9.52, 3.67, 2.01], [7.02, 3.07, 2.26], [0.91, 5.04, 3.93], [4.92, 4.95, 6.89], [1.36, 9.26, 6.23], [4.02, 8.16, 3.52], [9.48, 9.43, 4.19], [0.24, 2.28, 4.42], [2.84, 2.86, 8.28], [3.1, 6.75, 6.83], [2.57, 6.56, 1.69], [7.87, 5.53, 1.3], [4.36, 2.44, 6.19], [7.73, 8.34, 5.72], [7.48, 1.64, 8.63], [9.08, 1.73, 6.63], [6.43, 6.4, 4.23], [6.71, 3.19, 6.92], [6.25, 7.95, 1.74], [2.91, 2.87, 3.98], [3.58, 5.71, 3.96], [5.57, 3.71, 4.55], [9.04, 6.78, 4.2], [5.32, 5.13, 1.96], [2.2, 0.35, 3.93], [3.76, 9.92, 6.08], [0.29, 5.61, 0.64], [5.89, 9.47, 4.37], [8.85, 1.16, 2.14]], "Si": [[3.95, 8.27, 6.95], [0.37, 8.53, 7.39], [5.78, 8.02, 3.36], [9.89, 5.75, 8.99], [6.58, 4.29, 1.15], [7.63, 7.25, 1.06], [7.46, 1.88, 6.11], [5.18, 5.2, 3.67], [8.98, 1.04, 3.81], [2.85, 1.37, 9.39], [6.66, 6.88, 6.0], [0.93, 2.92, 1.17], [2.62, 4.31, 9.23], [1.13, 9.02, 4.56], [4.03, 9.77, 4.29], [9.49, 9.77, 1.35], [5.31, 5.23, 8.61], [3.96, 9.67, 0.65], [2.47, 4.53, 4.41], [9.68, 3.87, 3.74]]}}, "density": {"method": "It's an input.", "g_per_cm3": 2.49}, "pressure": {"method": "The static pressure at that density, in r²SCAN+rVV10 by our DFT code.", "known_error": "It was within 1.5 GPa of VASP's in 19 films. It depends on the quench, and isn't a prediction of a deposited film's stress.", "gpa": 0.8}, "thermal_conductivity": {"method": "Calculated by the harmonic theory of Allen and Feldman, in r²SCAN+rVV10 without spin, by our plane-wave PAW DFT code. That relaxed the cell's atoms again at its volume, to 0.003 eV/Å, and found its force constants by perturbation theory, at 500 eV and the k-point (¼, ¼, ¼). They were interpolated to 4×4×4 wavevectors, with the long-ranged forces of the Born charges. A mode's diffusivity sums its couplings to the others by the heat flux, and we gave that sum's delta function a Gaussian's standard deviation of 2 meV, which is four spacings of the lower half of the modes. The modes have Bose–Einstein statistics, and the structure is frozen at every temperature. Anharmonicity, the long free paths of sound waves, any electrons' heat and a film's interfaces are left out.", "known_error": "It failed its check, and can read far too low. For 17 films of silicon nitride, silicon and carbon at room temperature, it gave a median 0.7 of the measured value, and 0.4 to 1.0 for eight in ten. It told them apart no better than one constant does. Hydrogenated silicon came out at a third of the measured value, and a bulk diamond-like carbon at under a tenth. Three carbon films read 0.8 to 1.5 at room temperature, and 0.4 to 0.9 at 100 K.", "cautions": ["Some of these results are doubtful; see the notes after them."], "at_300_k_w_per_m_k": 1.11, "along_x_y_and_z_at_300_k_w_per_m_k": [1.27, 1.24, 0.82], "by_temperature_w_per_m_k": {"100 K": 0.387, "150 K": 0.622, "200 K": 0.819, "250 K": 0.98, "300 K": 1.11, "400 K": 1.3, "500 K": 1.43, "600 K": 1.51}, "notes_on_the_results": {"cautions": ["In this cell, halving or doubling the Gaussian changes the value at 100 K by 19%."]}}, "dielectric_response": {"method": "Perturbation theory in r²SCAN+rVV10 by our DFT code, on a shifted 2×2×2 mesh, with the ions' part from the harmonic modes at Γ. One soft mode can dominate that part in a cell.", "known_error": "These weren't checked against measurements, and defect levels in a quenched cell's gap can inflate them. In 16 cells the electronic constant was a median 7% above that of a method in VASP, and the static one 11%.", "electronic_dielectric_constant": 4.59, "static_dielectric_constant": 8.88, "mean_born_charges_e": {"B": 1.74, "H": -0.37, "N": -2.31, "Si": 2.98}}, "run_times": ["r²SCAN+rVV10 relaxation, perturbation theory with a field and Allen–Feldman sums in our DFT code (132 atoms): 759 s on 16 vCPUs (AMD EPYC)."]}